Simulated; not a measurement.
{"formula": "Cr2MnC2", "space_group": "Cmcm", "property": "magnetic ground state among collinear orders", "method": {"name": "r²SCAN", "program": "dft", "known_error": "On metals of V to Ni other than oxides and halides in our tests, it told rightly whether a magnet has a net moment or is an antiferromagnet in 82 of 96, made strong magnets' net moments 14% too large on average, and gave moments to 13 of 22 that have no magnetic order. Its competing phases and elements may have used any of our builds. Put on one zero, their energies agreed within 0.13 meV per atom in nine of ten, but about one magnetic run in fifty ended in another state."}, "notes": ["The moments are spins alone, and a site's is that within a sphere whose radius is about 0.4 of its atom's shortest bond.", "A label such as C1 counts that element's sites, in the structure's order.", "r²SCAN puts the magnetic metals Cr, Fe and Co too low in energy beside many of their compounds, so one that has been made can seem unstable, most of all where that element is among its competing phases.", "Plain r²SCAN's moments in the antiferromagnetic metals that we tested were about right where the measured ones are large, but 1 to 2 μB too high where those are about 2 μB or less. Plain r²SCAN also gives moments, small or large, to many metals that have no magnetic order."], "caution": "Some of these results are doubtful; see the notes after them.", "structure": {"cell": {"a": 2.821, "b": 9.155, "c": 7.039}, "sites": [["Cr", "8f", 0, 0.3599, 0.0718], ["Mn", "4c", 0, 0.1017, 0.25], ["C", "4a", 0, 0, 0], ["C", "4c", 0, 0.7456, 0.25]], "relaxed_in": "r²SCAN", "starting_structure": "a calculated one from the Alexandria database"}, "values": {"magnetic_order": "antiferromagnetic", "kind_of_order_is_decided_in_this_method": true, "net_moment_μB_per_formula_unit": 0.0, "site_moments_μB": {"Cr": [0.99, -0.99], "Mn": [2.02, -2.02], "C1": [0.04, -0.04], "C2": [0.15, -0.15]}, "list_of_orders": [{"order": "the ground state's order (spins opposed in none of the Cr–Cr pairs at 2.42 Å, all at 2.65 Å, none of the Cr–Mn pairs at 2.67 Å and all at 2.70 Å)", "energy_meV_per_magnetic_atom": -27}, {"order": "spins opposed in all of the Cr–Cr pairs at 2.42 Å, all at 2.65 Å, half of the Cr–Mn pairs at 2.67 Å and half at 2.70 Å", "energy_meV_per_magnetic_atom": -18.8}, {"order": "spins opposed in none of the Cr–Cr pairs at 2.42 Å, all at 2.65 Å, half of the Cr–Mn pairs at 2.67 Å and half at 2.70 Å", "energy_meV_per_magnetic_atom": -14.1}, {"order": "parallel spins on Mn with Cr opposed (0.4 μB on Cr)", "energy_meV_per_magnetic_atom": 0}]}, "ground_state": {"method": "r²SCAN", "program": "dft", "energy_above_hull_meV_per_atom": 68}, "notes_on_the_results": {"notes": ["By their coarse meshes of k-points, the list's energies can be several meV off.", "Spins are parallel out to 2.51 Å, and opposed in all of the Cr–Cr pairs at 2.66 Å and in none of the Cr–Mn pairs at 2.68 Å. The spins form alternating (100) layers, 1.4 Å apart.", "This is the lowest state found from 30 collinear starts. The list's distances and energies, per Cr or Mn atom, are from rougher runs with fewer k-points, on the structure relaxed from parallel spins. With the two compared states relaxed and with the full k-points, this state lies 42 meV per Cr or Mn atom below the state whose large Mn spins are parallel. The list leaves out further states, from −10.7 up."]}}